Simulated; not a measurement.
{"defect": "Al in place of Hf", "place": "7.5 Å from the electrode's outer plane at interface 2, in the monoclinic HfO₂", "stack": "monoclinic HfO₂(001) between TiN(111) electrodes", "series": ["Al in place of the oxide's cation, in a stack of monoclinic HfO₂(001) between TiN(111) electrodes, by its depth", "Impurities in place of the oxide's cation in the middle of the oxide, in a stack of monoclinic HfO₂(001) between TiN(111) electrodes, by the element", "Al in place of the oxide's cation in the middle of the oxide, for monoclinic HfO₂ between electrodes, by the electrode"], "model": "The clean cell has 356 atoms and an area of 159 Å², with sides of 15.3 and 10.4 Å. It repeats the electrode and the oxide with no vacuum, so it's a shorted capacitor with two interfaces, whose outer planes of metal are 18.3 Å apart. The electrode is 7 atomic planes of rock-salt TiN(111), ending in Ti. It's strained by +2.5% and 0.0% in the plane, to fit the oxide, which has r²SCAN's lattice. The oxide has its exact formula, with no further oxygen for the electrode. From interface 1 to 2, its planes of 12 cations have 12, 24, 24, 24, 24, 24 and 12 O atoms before, between and after them. The learned potential PET-MAD annealed its faces from 2200 K, with springs that kept the electrode whole and the layers from mixing. r²SCAN took the lowest of 3 such stacks, tried 28 local disturbances on it (none of the last round lowered it by over 0.06 eV), and relaxed its atoms and period. It is one model, and a real interface has many structures.", "method": "Plane-wave PAW DFT, with waves that fade out about a cutoff of 510 eV and end at 561, a shifted 2×2×1 k-mesh and 0.2 eV of Gaussian smearing, extrapolated to none. The meta-GGA r²SCAN and the screened hybrid HSE06 each relaxed all the atoms, and the meta-GGA LAK is a single point on r²SCAN's structures. Each functional's last run had a search for lower electronic states, and a free spin unless a note says otherwise. A hybrid gives the oxide the widest gap of these, and is the least suited to the metal. The learned potential PET-MAD relaxed 14 starts at this site. r²SCAN relaxed 4 of the resulting forms, and then the lowest with its ions moved as for a higher and a lower charge. HSE06 began from r²SCAN's lowest, from any near rival of another charge, and with those moves if a level lay near the Fermi level. Before r²SCAN's lowest form was chosen, another learned potential relaxed 64 distortions of the best so far, which gave no new form to try. The lattice is the clean stack's. Every formation energy includes r²SCAN's step to a 4×4×1 mesh, which is +0.01 eV. The oxide's band edges are its bulk's in the same functional, lined up by the potential at its inner atoms. The cell is neutral, so any charge on the defect comes from the electrodes, whose Fermi level sets it. Every value is for this cell's 6.3 × 10¹³ defects per cm², with no correction to a lone defect. Inside the oxide that density favours smaller charges, lowers a positive defect's levels and raises a negative one's. No value has vibrations or temperature.", "known_errors": "Against 10 measured barriers for electrons, in stacks with stoichiometric interfaces, HSE06 was 1.34 eV off on average (42% of their size), mostly too low. That failed our check, as it did no better between like cases than predicting no change. Against 8 measured barriers for electrons, in stacks with oxidised interfaces, HSE06 was 0.80 eV off on average (25% of their size), mostly too low. That failed our check, as it did no better between like cases than predicting no change. A defect's shift of the barrier had the measured sign in 9 of 9 cases in HSE06, as a median over sites, though 7 of those medians were under 0.1 eV. No formation energy or size of a shift was checked. Where this model's barriers differ from a real gate's, a defect inside the oxide can take another charge there, and its energy differs by about its charge times that. In r²SCAN, doubling the cell's area (at one k-point) lowered the formation energies of charged defects inside the oxide by 0.07 to 0.21 eV in HfO₂ (four cases, averaging 3.5% of their mean size) and by 0.4 to 0.5 eV in SiO₂ (three, 23%). It moved two in amorphous Al₂O₃ by −0.1 and +0.7 eV, the second of which had rebuilt the small cell's glass, and two at an interface by up to 0.06 eV. A harder search, from other random starts, agreed within 0.02 eV in 22 of 23 sampled cases, and lowered one O vacancy in a glass by 1.4 eV (23%). Both used only PET-MAD. Further starts from another learned potential lowered 5 of 50 cases by over 0.1 eV, by a median of 0.4 eV (19%) and up to 4.8, and the method says whether this case had those. No search annealed, so a lower form can still be missed, above all in a glass.", "notes": ["HSE06 gave no result. It ran out of memory or crashed, on the largest machine too."], "conventions": "A formation energy exchanges atoms with fcc Al and hcp Hf. A solid element has its r²SCAN structure and no spin, and a hybrid's energy for a metal is a doubtful zero. Edges and peaks count from the Fermi level, and the near atoms' places from the defect, with z rising through the oxide from interface 1 to 2. The barrier runs from the Fermi level to the oxide's conduction edge, and HSE06's is for its own relaxed stack. The bands' shift fades towards a far electrode because the two are shorted. A peak is one in the density of Kohn–Sham states on the oxide's atoms near the defect, between −5 and +2.8 eV, and isn't a charge transition level. An orbital of both spins that lay wholly on those atoms would count as two states. The defect's charge state counts from the clean site, and is inferred from the count of electrons, the spin and the electrode's gain of Bader electrons, where those agree. Other charge states are given if they were found within 0.7 eV in r²SCAN, or 0.35 in HSE06. The electrode's gain is a tenth to four fifths of the charge, since the oxide's polarisation offsets part of it, and its outer layer can take part.", "the_site_in_the_clean_stack_in_r²SCAN": [{"atom": "Hf271", "bonds_angstrom": ["O 2.04", "O 2.05", "O 2.12", "O 2.14", "O 2.15", "O 2.25", "O 2.27"], "bader_charge": 2.73}], "formation_energy_eV": {"LAK": 1.68, "r²SCAN": 1.76}, "inferred_charge_state": {"LAK": "not clear", "r²SCAN": "not clear"}, "electron_barrier_of_the_clean_interface_eV": {"LAK": 1.05, "r²SCAN": 0.93}, "agreement_of_the_functionals": {"formation_energy": "the same sign in all, with a spread of 0.08 eV, or 5% of its mean size"}, "relaxed_structure": {"r²SCAN": {"bonds_angstrom": {"Al357": {"O273": 1.85, "O295": 1.92, "O255": 1.94, "O283": 2.04, "O253": 2.08, "O289": 2.16}}, "largest_move_of_a_host_atom_angstrom": {"within 5 Å": 0.34, "beyond": 0.08}, "near_atoms_angstrom": {"Al357": [0.0, 0.0, 0.0], "O273": [-1.49, -1.08, 0.2], "O295": [-0.66, 0.76, 1.64], "O255": [-0.94, 1.4, -0.95], "O283": [1.59, 1.09, 0.66], "O253": [0.79, -1.2, -1.5], "O289": [1.2, -1.46, 1.05], "O247": [1.44, 1.34, -2.05], "Hf297": [-2.31, -0.36, 2.07], "Hf307": [0.51, 2.21, 2.38], "Hf265": [2.3, -2.45, -0.59], "Hf301": [2.77, -0.36, 1.98], "O309": [-1.1, -1.79, 2.81], "Hf266": [2.32, 2.61, -0.61], "O237": [-1.94, -1.76, -2.4], "Hf235": [-0.26, 2.2, -2.79], "O279": [-3.38, 1.18, 0.8]}}}, "electrons": {"LAK": {"oxide_edges_nearest_the_defect_in_the_clean_stack_eV": {"valence": -3.93, "conduction": 0.87}, "those_edges_as_the_layer_of_defects_shifts_them_eV": {"valence": -3.75, "conduction": 1.05}, "peaks_that_it_adds_in_that_gap": "none found", "bader_electrons_gained_by_the_electrode": 0.1, "bader_charges": {"Al357": 2.6, "O273": -1.46, "O295": -1.44, "O255": -1.47, "O283": -1.49, "O253": -1.48, "O289": -1.44}, "their_changes_from_the_clean_stack": {"O273": -0.09, "O295": -0.07, "O255": -0.1, "O283": -0.07, "O253": -0.06, "O289": -0.03}, "spin_on_the_near_atoms_muB": 0.01, "shift_of_the_oxide's_bands_eV_by_distance_from_that_interface": {"4 Å": 0.11, "7 Å": 0.17, "10 Å": 0.19, "12 Å": 0.15, "15 Å": 0.07}}, "r²SCAN": {"oxide_edges_nearest_the_defect_in_the_clean_stack_eV": {"valence": -3.82, "conduction": 0.77}, "those_edges_as_the_layer_of_defects_shifts_them_eV": {"valence": -3.65, "conduction": 0.94}, "peaks_that_it_adds_in_that_gap": "none found", "bader_electrons_gained_by_the_electrode": 0.04, "bader_charges": {"Al357": 2.6, "O273": -1.44, "O295": -1.42, "O255": -1.45, "O283": -1.47, "O253": -1.46, "O289": -1.42}, "their_changes_from_the_clean_stack": {"O273": -0.1, "O295": -0.08, "O255": -0.11, "O283": -0.08, "O253": -0.06, "O289": -0.03}, "spin_on_the_near_atoms_muB": 0.01, "shift_of_the_oxide's_bands_eV_by_distance_from_that_interface": {"4 Å": 0.1, "7 Å": 0.16, "10 Å": 0.18, "12 Å": 0.14, "15 Å": 0.07}}}, "run_times": ["search of the defect's forms with the learned potential PET-MAD (356 atoms): 219 s on 16 vCPUs (AMD EPYC).", "relaxation with r²SCAN, 7 runs (356 atoms): 173 to 4,355 s each on 32 vCPUs (AMD EPYC, AMD EPYC 9755, Intel Xeon).", "single point with r²SCAN (356 atoms): 2,931 s on 32 vCPUs (AMD EPYC).", "relaxations with a learned potential, and not DFT (356 atoms): 14 s on one shared H100.", "single point with r²SCAN, 2 runs (356 atoms): 104 to 129 s each on one H100.", "single point with r²SCAN (356 atoms): 140 s on one H200.", "single point with HSE06, 2 runs (356 atoms): 1,555 to 3,213 s each on one H200.", "relaxation with HSE06 (356 atoms): 470 s on one H200.", "relaxation with HSE06 (356 atoms): 476 s on one H100.", "single point with HSE06, with no result as it ran out of memory: 1,066 s on one H100.", "run in the DFT code that needed a larger machine (356 atoms): 6,849 s on 60 vCPUs (AMD EPYC).", "single point with LAK (356 atoms): 3,915 s on 32 vCPUs (AMD EPYC).", "single point with LAK (356 atoms): 154 s on one H100."]}